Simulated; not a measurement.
{"formula": "TiV2O4", "space_group": "Fd-3m", "property": "surface energy and band edges", "of": {"face": "(1 0 0)", "termination": "half a plane of V2O4, with Ti at 1.08 Å beneath it as cut"}, "method": {"name": "r²SCAN+U (U = 1.4 eV on Ti and 1 eV on V) on a slab, with HSE06 for the band edges that are marked so", "program": "dft", "known_error": "Magnets with a gap are untested, and on ten faces of other crystals ionisation energies were on average 0.8 eV too low in r²SCAN and 0.4 eV off in HSE06, and up to 1.7 and 1.1 too low. No slab in those tests had a U."}, "notes": ["The slab was started in the crystal's magnetic order, and no other was tried at the face.", "The band edges are the crystal's own, and leave out the face's states in the gap.", "The moments are sizes, for each element's outermost atoms, however deep those lie. Each is within a sphere whose radius is about 0.4 of its atom's shortest bond, so a change in that bond at the face changes the value by that alone.", "The cut leaves half of one plane on each side, and a face that ends in a whole plane can have very different values.", "The cut breaks 27.7 V–O (2.12 to 2.14 Å) bonds per nm², for the two new faces together.", "With a U, the d or f electrons at a face may have several states, and no other was sought.", "The slab is bare and stoichiometric. A learned potential (PET-OMat) chose its cut and starting positions, from which r²SCAN+U relaxed it, with its middle held. A reconstruction may have been missed.", "The remaining notes are on the crystal's structure and ground state.", "In our tests on oxides, the gap in r²SCAN with a U missed measured ones by 0.5 eV on average, and was about as often too wide as too narrow.", "r²SCAN+U can choose the wrong magnetic order, or give one to a crystal that really has none."], "caution": "The crystal's structure or ground state is in some doubt; see the notes after the results.", "values": {"surface_energy_J_per_m2": 1.78, "ionisation_energy_eV": 4.56, "electron_affinity_eV": 3.24, "ionisation_energy_hse06_eV": 4.99, "electron_affinity_hse06_eV": 2.92, "gap_at_face_eV": 1.12, "empty_surface_states_below_conduction_bottom_eV": 0.2, "tensile_surface_stress_averaged_over_directions_N_per_m": -0.8, "outer_atoms_move_out_from_slab_middle_A": {"O": {"least": -0.08, "greatest": 0.13}, "V": -0.23}, "moment_within_spheres_of_topmost_atoms_μB": {"V": 1.72}, "their_moment_within_spheres_in_the_crystal_μB": {"V": 2.13}}, "structure": {"origin_choice": 2, "cell": {"a": 8.521}, "sites": [["Ti", "8a", 0.125, 0.125, 0.125], ["V", "16d", 0.5, 0.5, 0.5], ["O", "32e", 0.2502, 0.2502, 0.2502]], "relaxed_in": "r²SCAN+U (U = 1.4 eV on Ti and 1 eV on V)", "starting_structure": "a calculated one from the Open Quantum Materials Database", "slab": {"atoms": 84, "thickness_A": 25.7, "surface_cell": {"a": 6.01, "b": 6.01, "gamma": 90.0}}}, "ground_state": {"method": "r²SCAN+U", "program": "dft", "energy_above_hull_meV_per_atom": 0, "magnetic_order": "antiferromagnetic"}, "notes_on_the_results": {"notes": ["Another cut of this face gives 1.7 J/m², as the mean of its two sides.", "The remaining notes are on the crystal's structure and ground state.", "In its magnetic order, a distortion strains the crystal by up to 0.4% and shifts atoms by up to 0.03 Å, which is averaged out in the structure that is given."]}, "run_times": {"this_property": ["The learned potential PET-OMat, first guess at the structure, which DFT may not use (28 atoms): 9 s on 4 vCPUs (AMD EPYC).", "The learned potential PET-OMat, screening and relaxations of candidate slabs, 4 runs: from 3.0 min (at most 96 atoms, 1 face) to 9.2 min (at most 200 atoms, 3 faces) on 16 vCPUs (AMD EPYC), summing to 21 min.", "r²SCAN+U single point, 29 runs (spin-polarised): from 19 s (28 atoms, 100 k-points) to 14 min (140 atoms, 15 k-points, cell with vacuum) on 16 vCPUs (AMD EPYC), summing to 2.3 h.", "r²SCAN+U single point, 3 runs (28 atoms, spin-polarised): from 36 s (48 k-points) to 64 s (40 k-points) on 4 vCPUs (AMD EPYC), summing to 2.4 min.", "r²SCAN+U single point, 4 runs (spin-polarised, cell with vacuum): from 7.3 min (168 atoms, 9 k-points) to 2.2 h (140 atoms, 54 k-points) on 32 vCPUs, summing to 3.2 h.", "r²SCAN+U relaxation in a fixed cell, 9 runs (spin-polarised, cell with vacuum): from 1.7 min (56 atoms, 9 k-points, 6 steps) to 8.2 min (84 atoms, 16 k-points, 7 steps) on 16 vCPUs (AMD EPYC), summing to 40 min.", "r²SCAN+U relaxation in a fixed cell, 5 runs (spin-polarised, cell with vacuum): from 6.5 min (140 atoms, 12 k-points, 3 steps) to 10 min (168 atoms, 6 k-points, 7 steps) on 32 vCPUs (AMD EPYC), summing to 42 min.", "r²SCAN+U single point with band energies (168 atoms, 9 k-points, bands at 14 k-points, spin-polarised, cell with vacuum): 12 min on 32 vCPUs (AMD EPYC).", "r²SCAN+U single point with band energies (28 atoms, 32 k-points, bands at 1 k-point, spin-polarised): 29 s on 4 vCPUs (AMD EPYC).", "r²SCAN+U single point with band energies, 6 runs (spin-polarised, cell with vacuum): from 5.0 min (84 atoms, 16 k-points, bands at 20 k-points) to 21 min (168 atoms, 9 k-points, bands at 14 k-points) on 16 vCPUs (AMD EPYC), summing to 85 min.", "HSE06 single point (28 atoms, 32 k-points, spin-polarised): 75 s on 16 vCPUs (AMD EPYC).", "HSE06 single point, with its SCF unconverged (112 atoms, 4 k-points, spin-polarised, cell with vacuum): 45 min on 32 vCPUs (Intel Xeon).", "HSE06 single point, 5 runs (spin-polarised, cell with vacuum): from 1.8 h (84 atoms, 6 k-points) to 5.8 h (112 atoms, 4 k-points) on 32 vCPUs, summing to 16 h.", "HSE06 single point, 2 runs (56 atoms, spin-polarised, cell with vacuum): 38 min (4 k-points) and 94 min (9 k-points) on 16 vCPUs (AMD EPYC).", "Together these used 770 vCPU-hours.", "These runs were for 7 cuts of its faces together."]}}